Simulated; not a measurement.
{"series": "Selective deposition: Si(OH)(OtBu)₃ [tris(tert-butoxy)(hydroxy)silane], with no inhibitor, on two surfaces. The first is each member in turn, and the second is amorphous SiO₂ with 4.1 OH per nm²", "what_changes": "the first surface", "about": "These values are gathered from the members' own records, and the series may have further members that aren't given here. A pair of members is compared in the methods that have both. The methods disagree on it if two put it in opposite orders, each by more than any stated margin, and it's otherwise too close to tell if one is within that margin. Signs are counted likewise. A percentage is null where the mean size is within the margin. Agreement between methods doesn't show that they're right.", "quantities": [{"quantity": "the precursor's binding energy on the first clean surface less that on the second, in eV, which is negative where the first binds it more strongly", "methods_and_checks": ["Plane-wave PAW DFT, on periodic slabs. Learned potentials quenched any glass and proposed the poses and paths, and r²SCAN+rVV10 refined the lowest, so it gives the structures, bond lengths and charges. The other functionals' energies are single points on those structures, with hybrids only where the slab has a gap. A lower pose or path may exist, and only a few sorts of first reaction were searched. This method's transition states missed our check against measurements: r²SCAN+rVV10 put 18 of 19, mostly of small molecules on silicon and metals, lower against the gas than experiments do, and was off by 0.38 eV on average (76% of their mean size, or 3.7 decades in a rate at 250 °C), and rev-vdW-DF2 by 0.30 eV (59%). A second check judged r²SCAN+rVV10's mean errors by pass marks that we fixed beforehand. Its measurements are mostly of small molecules, and its desorptions mostly of weakly bound ones, near 200 K. The 55 free-energy barriers to desorption from metals were 22% off, mostly too high, which passes, but is no better than guessing one value for all (rev-vdW-DF2 was 30% off, mostly too low, and misses). Without Au and Ag r²SCAN+rVV10's error is 32%, which would miss. The 31 on bare oxides and graphite were 18% off, which passes (rev-vdW-DF2 was 29% off, and misses). The 20 prefactors of desorption were 1.5 decades off, mostly too high, which only just passes, but is no better than guessing one value for all. The 16 free-energy barriers to a first reaction on metals were 26% off, mostly too low, which misses (rev-vdW-DF2 was 26% off, mostly too low, and misses). The 14 free-energy barriers to a layer's decomposition on metals were 51% off, mostly too high, which misses, and is no better than guessing one value for all (rev-vdW-DF2 was 50% off, and misses). The worst was four times too high, in a perfect layer that left its fragments no free site, and 3 more layers gave no value. The 10 chances that a precursor reacts at a collision were 4.2 decades off, too high in 8, which misses, and is no better than guessing one value for all (rev-vdW-DF2 was 4.0 decades off, too high in 8, and misses). About half of those references are our estimates from the dose that saturates a face, whereas the calculation is for its best site. The 12 chances that H₂ or CH₄ reacts at a collision with a metal were 1.6 decades off, too high in 12, which passes (rev-vdW-DF2 was 1.0 decades off, too high in 10, and passes). The 43 full layers' densities were 27% off, which misses. On metals the outcome was right for 42 of 43 molecules that react on heating, and 18 of 27 that leave whole, which misses. Another 5 of its slowest cases hadn't ended. No rate was checked for a precursor of Mo, Ru or Hf, on a native oxide, or for any precursor on a layer. These are calculated steps on ideal slabs, and no forecast of whether or where a film grows, even where the methods agree. A rule that we built on such steps called 22 of 50 published cases of selective deposition rightly (44%), where always saying “no selectivity” gets 25."], "members": [{"member": "bare Cu(111)", "r²SCAN+rVV10": 0.23, "rev-vdW-DF2": 0.51, "optB88-vdW": 0.64}, {"member": "bare Mo(110)", "note": "Its binding on Mo(110) has these doubts. The bound molecule comes within 2.5 Å of its periodic image, so its energy includes that contact. The bound molecule has a bond far longer than in the gas (Si–O, by 23%), so it's only loosely called whole.", "r²SCAN+rVV10": -0.4, "rev-vdW-DF2": -0.15, "optB88-vdW": 0.17}, {"member": "bare Ru(0001)", "note": "Its binding on Ru(0001) has these doubts. The bound molecule comes within 2.6 Å of its periodic image, so its energy includes that contact.", "r²SCAN+rVV10": -0.23, "rev-vdW-DF2": 0.05, "optB88-vdW": 0.17}, {"member": "bare W(110)", "note": "Its binding on W(110) has these doubts. The bound molecule comes within 2.5 Å of its periodic image, so its energy includes that contact. The bound molecule has a bond far longer than in the gas (Si–O, by 22%), so it's only loosely called whole.", "r²SCAN+rVV10": -0.51, "rev-vdW-DF2": -0.13, "optB88-vdW": 0.25}], "agreement": {"margin": 0.05, "all methods": {"on_each_member's_sign": {"agree": 1, "disagree": 3}, "on_each_pair's_order": {"agree": 3, "disagree": 2, "too_close_to_tell": 1}}, "rev-vdW-DF2 against r²SCAN+rVV10": {"on_each_member's_sign": {"agree": 3, "disagree": 0, "too_close_to_tell": 1}, "on_each_pair's_order": {"agree": 5, "disagree": 0, "too_close_to_tell": 1}, "mean_difference": 0.297, "mean_absolute_difference_as_percent_of_the_mean_size": 86.9, "mean_absolute_difference_in_changes_between_members_as_percent_of_their_mean_size": 16.3}, "optB88-vdW against r²SCAN+rVV10": {"on_each_member's_sign": {"agree": 1, "disagree": 3}, "on_each_pair's_order": {"agree": 3, "disagree": 2, "too_close_to_tell": 1}, "mean_difference": 0.535, "mean_absolute_difference_as_percent_of_the_mean_size": 156.2, "mean_absolute_difference_in_changes_between_members_as_percent_of_their_mean_size": 51.9}}}]}